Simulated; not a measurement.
{"title": "H* + H* → H₂(g), at an adatom and the nearest rest atom (Ge–H and Ge–H) on Ge(111)-2×2 with adatoms", "sort": "recombinative desorption", "process": "epitaxy on Ge from the vapour, or its doping, pretreatment or contamination", "equation": "H* + H* → H₂(g)", "surface": "Ge(111)-2×2 with adatoms: one adatom over a second-layer atom (the T4 site) and one rest atom in each 2×2 unit, as a model of the clean face's larger reconstruction. It is clean but for the reacting site. The site is an adatom and the nearest rest atom (Ge and Ge), which each bear H. In the equation, * marks a group on the surface.", "series": [{"series": "recombinative desorption, as the crystal changes (reaction: H* + H* → H₂(g); face: (111)-2×2 with adatoms; cover of the other sites: none; site: an adatom and the nearest rest atom)", "what_changes": "the crystal", "here": "Ge, at an adatom and the nearest rest atom (Ge–H and Ge–H)"}, {"series": "recombinative desorption, as the face changes (reaction: H* + H* → H₂(g); crystal: Ge; cover of the other sites: none)", "what_changes": "the face", "here": "(111)-2×2 with adatoms, at an adatom and the nearest rest atom (Ge–H and Ge–H)"}, {"series": "recombinative desorption, as the reaction changes (crystal: Ge; face: (111)-2×2 with adatoms; cover of the other sites: none; site: an adatom and the nearest rest atom)", "what_changes": "the reaction", "here": "H* + H* → H₂(g), at an adatom and the nearest rest atom (Ge–H and Ge–H)"}, {"series": "recombinative desorption, as the site's atoms change (reaction: H* + H* → H₂(g); crystal: Ge; face: (111)-2×2 with adatoms; cover of the other sites: none; site: an adatom and the nearest rest atom)", "what_changes": "the site's atoms", "here": "at an adatom and the nearest rest atom (Ge–H and Ge–H)"}], "method": {"slab": "The slab has 8 atomic layers, and was built at the bulk's r²SCAN+rVV10 lattice constants. Its lowest two layers are held, as is the underside's ending of H. The top's reconstruction and cover were chosen, and weren't tested against others. For this record DFT relaxed all but the 36 held atoms of the slab's 113 (Ge₉₉H₁₄), in a periodic cell of 13.86 by 13.86 Å at 60° (1.66 nm²) that is 27.5 Å high.", "dft": "Plane-wave PAW DFT in our DFT code, with a cutoff of 510 eV (around which the plane waves fade out), a 2×2 mesh of k-points shifted from Γ by 0.5 and 0.5 of a step, Gaussian smearing of 0.02 eV and a dipole correction. Each gas is one molecule in a box, at the same cutoff. Structures were converged on r²SCAN+rVV10's own forces, to 0.03 eV/Å unless a doubt says otherwise, by our optimiser, in which a learned potential only chooses the next point. Each energy is then a single point with a search for lower electronic states, magnetic ones included. The values in HSE06-D3(BJ), rev-vdW-DF2 and RPBE are such single points on r²SCAN+rVV10's structures, and not those methods' own minima or saddles. RPBE has no dispersion term, so can put a state that dispersion binds, as it does a large adsorbed molecule, far too high.", "search": "Paths were searched with the potential PET-MAD (PET-MAD-S 1.6, learned from r²SCAN without spin), with D3(BJ) added. From 2 choices of reacting atoms it relaxed 99 poses with the bonds half made, tried to climb from 6 of them to saddles, and drove the bonds from 26 other starts, and found 1 path. One of the lowest paths was then tried in DFT. Each saddle has a negative curvature in DFT, and was followed down on both sides. A lower path, or another reaction altogether, may exist.", "zero_point_terms": "They are harmonic, from the vibrations of 11 atoms at and around the reacting bonds, with all the others held. Each is for r²SCAN+rVV10's own states, and needn't suit a method whose value is between others."}, "known_errors": ["This sort of step missed our check against measurements. Against 6 measured barriers to the desorption of H₂ from Si, Ge and diamond, and of HCl and HBr from Ge, with zero-point terms added and the lowest of our mechanisms for each, r²SCAN+rVV10 was off by 0.33 eV on average (15% of their mean size), and too high in 4. On the same structures the error was 0.34 eV (15%) in HSE06-D3(BJ), 0.43 eV (19%) in rev-vdW-DF2, 0.49 eV (21%) in RPBE. Of 8 differences over 0.3 eV between those cases, r²SCAN+rVV10 had the right sign in 8, and was off by 0.63 eV (39%) on average. Most of the references rest on desorption peaks with an assumed prefactor, and are uncertain by about 15%. The largest misses, on diamond, are each for one mechanism. ", "In 94 random steps of this kind, a second search with two to four times the tries found a path more than 0.1 eV lower, or one with no barrier, in 6, where barriers averaged 1.0 eV. Six slower ones hadn't ended, and neither search can find a mechanism that wasn't among its routes.", "On our structures, mostly of non-metals, VASP's single points repeated 133 of r²SCAN+rVV10's barriers to 0.008 eV on average (1% of their mean size), and 159 reaction energies to 0.012 eV (1%). A finer k-mesh moved such values by under 0.01 eV on average (under 1%), and by 0.17 eV at most.", "Energies are electronic ones, extrapolated to no smearing, with no zero-point, thermal or entropy terms and no spin–orbit coupling. They hold for this slab and coverage, and the slab's size wasn't varied for this case."], "doubts": ["Some of these results are doubtful; see the notes after them."], "reacting_bonds": {"site_and_mechanism": "the two groups join and leave", "bonds_to_form": ["H112–H113"], "bonds_to_break": ["Ge110–H112", "Ge3–H113"]}, "outcome": "One saddle was found on the path.", "values": [{"quantity": "barrier, with further reactions", "definition": "The energy of the saddle less that of the surface before the step. It isn't that of the equation as written, since other bonds have changed too (in the saddle, Ge4–Ge110 parted).", "eV": {"r²SCAN+rVV10": 1.41, "HSE06-D3(BJ)": 1.45, "rev-vdW-DF2": 1.09, "RPBE": 1.21}, "agreement": "The slab's 3 methods with dispersion span 0.36 eV, or 26% of r²SCAN+rVV10's value.", "zero_point_term_to_add_eV": {"r²SCAN+rVV10": -0.06}}, {"quantity": "reverse barrier, with further reactions", "definition": "The energy of the saddle less that of the path's end. It isn't that of the equation as written, since other bonds have changed too (in the saddle, Ge4–Ge110 parted).", "eV": {"r²SCAN+rVV10": 0.87, "HSE06-D3(BJ)": 0.84, "rev-vdW-DF2": 0.93, "RPBE": 1.05}, "agreement": "The slab's 3 methods with dispersion span 0.09 eV, or 10% of r²SCAN+rVV10's value.", "zero_point_term_to_add_eV": {"r²SCAN+rVV10": 0.03}}, {"quantity": "reaction energy", "definition": "The energy of the products apart less that of the surface before the step. It's negative where the step releases energy. The surface after is the lowest of 2 relaxed forms.", "eV": {"r²SCAN+rVV10": 0.56, "HSE06-D3(BJ)": 0.66, "rev-vdW-DF2": 0.19, "RPBE": 0.15}, "agreement": "The slab's 3 methods with dispersion agree on the sign, and span 0.47 eV, or 84% of r²SCAN+rVV10's value. RPBE, without dispersion, has the same sign as r²SCAN+rVV10.", "zero_point_term_to_add_eV": {"r²SCAN+rVV10": -0.12}}, {"quantity": "reaction energy before anything leaves", "definition": "The energy of the path's end less that of the surface before the step.", "eV": {"r²SCAN+rVV10": 0.53, "HSE06-D3(BJ)": 0.6, "rev-vdW-DF2": 0.16, "RPBE": 0.16}, "agreement": "The slab's 3 methods with dispersion agree on the sign, and span 0.44 eV, or 83% of r²SCAN+rVV10's value. RPBE, without dispersion, has the same sign as r²SCAN+rVV10.", "zero_point_term_to_add_eV": {"r²SCAN+rVV10": -0.08}}, {"quantity": "desorption energy of what leaves", "definition": "The energy of the products apart less that of the path's end. It includes the surface's relaxation afterwards, and no barrier to it was searched for.", "eV": {"r²SCAN+rVV10": 0.03, "HSE06-D3(BJ)": 0.06, "rev-vdW-DF2": 0.03, "RPBE": -0.02}, "agreement": "The slab's 3 methods with dispersion agree on the sign, and span 0.03 eV.", "zero_point_term_to_add_eV": {"r²SCAN+rVV10": -0.04}}], "notes": ["No rate is given, since the barrier or the vibrations that were calculated don't support one."], "states": {"about": "All of these are r²SCAN+rVV10's, unless a key names another method. An atom's number is its place in the cell, and a bonded neighbour is any atom within about 1.3 times the sum of the covalent radii, which at a saddle can be a mere contact. Energies count from the surface before the step, with any arriving gas far away. An imaginary wavenumber is from DFT's curvature along a direction that the optimiser's model gave, so its size is a lower limit. Stiff vibrations are the harmonic ones above 1300 cm⁻¹, of the atoms around the reacting bonds alone. Bader's charges are left out where their basins were doubtful, and on a slab with covalent bonds between like atoms, where their signs can mislead. Löwdin's are on another scale, and are too positive by the electrons that their orbitals miss, as their mean shows. A slab's gap and edges are those of the whole thin slab at its k-points, surface states and underside included, so they aren't the material's own. Those points omit Γ, so they can overstate even the slab's gap, and serve only to compare states. Where a molecule has no bound empty level, its LUMO is a state of its box. The dipole is the whole cell's, and is positive where its positive end is on top.", "in_order": [{"state": "the surface before the step", "is": "a minimum", "energy_eV": 0.0, "lengths_Å": {"H112–H113": 4.87, "Ge110–H112": 1.55, "Ge3–H113": 1.54}, "stiff_vibrations_per_cm": [1964, 2044], "bonded_neighbours_Å": {"Ge3": "H113 1.54, Ge15 2.43, Ge14 2.43, Ge17 2.43", "Ge110": "H112 1.55, Ge4 2.58, Ge2 2.58, Ge6 2.58, Ge16 2.90", "H112": "Ge110 1.55", "H113": "Ge3 1.54"}, "loewdin_charges_e": {"Ge3": 0.1, "Ge110": 0.16, "H112": -0.03, "H113": -0.02, "mean of all atoms": 0.03}, "gap_eV": {"r²SCAN+rVV10": 0.52, "HSE06-D3(BJ)": 0.79}, "band_edges_from_the_vacuum_eV": {"r²SCAN+rVV10": {"highest_filled": -4.74, "lowest_empty": -4.22}, "HSE06-D3(BJ)": {"highest_filled": -4.82, "lowest_empty": -4.04}}, "dipole_e_Å": -0.17}, {"state": "the path's start", "is": "a minimum", "energy_eV": 0.0, "lengths_Å": {"H112–H113": 4.86, "Ge110–H112": 1.55, "Ge3–H113": 1.54}}, {"state": "the saddle", "is": "a saddle", "energy_eV": 1.41, "lengths_Å": {"H112–H113": 0.88, "Ge110–H112": 1.9, "Ge3–H113": 2.0}, "angles_deg": {"Ge110–H112–H113": 134, "Ge3–H113–H112": 158}, "imaginary_wavenumber_per_cm": 138, "stiff_vibrations_per_cm": [2149], "bonded_neighbours_Å": {"Ge3": "Ge14 2.45, Ge15 2.45, Ge17 2.45", "Ge110": "H112 1.90, Ge2 2.60, Ge6 2.60, Ge16 2.96", "H112": "H113 0.88, Ge110 1.90", "H113": "H112 0.88"}, "loewdin_charges_e": {"Ge3": -0.09, "Ge110": 0.09, "H112": -0.01, "H113": 0.08, "mean of all atoms": 0.03}, "gap_eV": {"r²SCAN+rVV10": 0.49, "HSE06-D3(BJ)": 0.75}, "dipole_e_Å": -0.24, "other_bonds_since_the_reactants": "Ge4–Ge110 parted"}, {"state": "the path's end", "is": "a minimum", "energy_eV": 0.53, "lengths_Å": {"H112–H113": 0.74, "Ge110–H112": 3.7, "Ge3–H113": 3.45}, "stiff_vibrations_per_cm": [4392], "bonded_neighbours_Å": {"Ge3": "Ge14 2.48, Ge15 2.48, Ge17 2.48", "Ge110": "Ge16 2.59, Ge2 2.62, Ge4 2.63, Ge6 2.63", "H112": "H113 0.74", "H113": "H112 0.74"}, "loewdin_charges_e": {"Ge3": -0.1, "Ge110": 0.11, "H112": 0.04, "H113": 0.03, "mean of all atoms": 0.03}, "gap_eV": {"r²SCAN+rVV10": 0.6, "HSE06-D3(BJ)": 0.87}, "dipole_e_Å": -0.26}, {"state": "the surface after the step", "is": "a minimum", "bonded_neighbours_Å": {"Ge3": "Ge14 2.48, Ge15 2.48, Ge17 2.48", "Ge110": "Ge16 2.59, Ge2 2.63, Ge4 2.63, Ge6 2.63"}, "loewdin_charges_e": {"Ge3": -0.09, "Ge110": 0.11, "mean of all atoms": 0.03}, "gap_eV": {"r²SCAN+rVV10": 0.6, "HSE06-D3(BJ)": 0.87}, "band_edges_from_the_vacuum_eV": {"r²SCAN+rVV10": {"highest_filled": -4.81, "lowest_empty": -4.21}, "HSE06-D3(BJ)": {"highest_filled": -4.88, "lowest_empty": -4.01}}, "dipole_e_Å": -0.27}, {"state": "the leaving gas", "is": "a molecule of H₂", "lengths_Å": {"H112–H113": 0.74}, "stiff_vibrations_per_cm": [4428], "bonded_neighbours_Å": {"H112": "H113 0.74", "H113": "H112 0.74"}, "loewdin_charges_e": {"H112": 0.04, "H113": 0.04, "mean of all atoms": 0.04}, "homo_lumo_gap_eV": {"r²SCAN+rVV10": 10.91, "HSE06-D3(BJ)": 11.49}}]}, "structures": {"about": "Positions in Å of the reacting groups and the atoms that hold them, with the vacuum along +z. The slab is periodic in its plane, so two bonded atoms may be printed a cell apart. The minima and saddles are r²SCAN+rVV10's.", "the path's start": "Ge2 9.39 0.20 18.12; Ge3 5.77 2.00 18.21; Ge4 12.47 2.00 18.11; Ge6 9.39 3.81 18.12; Ge14 6.97 0.02 17.48; Ge15 3.46 2.01 17.45; Ge16 10.39 2.01 16.77; Ge17 6.96 3.99 17.48; Ge110 10.40 2.01 19.67; H112 10.38 2.00 21.22; H113 5.75 2.00 19.75", "the saddle": "Ge2 9.23 0.14 18.17; Ge3 5.82 2.00 18.50; Ge4 12.75 2.00 17.74; Ge6 9.22 3.88 18.17; Ge14 6.88 0.09 17.39; Ge15 3.58 2.01 17.50; Ge16 10.41 2.01 17.06; Ge17 6.87 3.92 17.39; Ge110 9.66 2.01 19.92; H112 7.84 2.01 20.48; H113 7.08 2.01 20.05", "the path's end": "Ge2 9.29 0.10 18.03; Ge3 5.77 2.00 18.75; Ge4 12.59 2.00 18.02; Ge6 9.29 3.92 18.03; Ge14 6.84 0.15 17.50; Ge15 3.63 2.01 17.50; Ge16 10.38 2.02 16.87; Ge17 6.84 3.86 17.50; Ge110 10.39 2.00 19.46; H112 8.02 1.63 22.27; H113 7.60 1.68 21.66"}, "notes_on_the_results": {"doubts": ["By the saddle, Ge4–Ge110 parted too. The equation doesn't show that, and the energies include it."]}, "run_times": ["relaxations with the learned potential PET-MAD and D3(BJ) (113 atoms): 52 s on 8 vCPUs (AMD EPYC).", "search for the step's paths with the learned potential PET-MAD and D3(BJ) (113 atoms): 802 s on 16 vCPUs (AMD EPYC).", "r²SCAN+rVV10 relaxation in our DFT code, with the learned potential PET-MAD choosing the steps, 3 runs (111 to 113 atoms): 104 to 363 s each on 16 vCPUs (Intel Xeon, Intel Xeon Platinum 8488C).", "r²SCAN+rVV10 single point in our DFT code, with a search for lower electronic states, 4 runs (111 to 113 atoms): 383 to 1,144 s each on 16 vCPUs (AMD EPYC, Intel Xeon).", "r²SCAN+rVV10 search for saddles and their ends in our DFT code, with the learned potential PET-MAD choosing the steps (113 atoms): 3,591 s on 32 vCPUs (Intel Xeon).", "r²SCAN+rVV10 single point in our DFT code, with a search for lower electronic states, 3 runs (113 atoms): 286 to 724 s each on 32 vCPUs (AMD EPYC, AMD EPYC 9755).", "r²SCAN+rVV10 relaxation of a molecule in our DFT code, with the learned potential PET-MAD choosing the steps (2 atoms): 29 s on 8 vCPUs (Intel Xeon).", "r²SCAN+rVV10 single point of a molecule in our DFT code, with a search for lower electronic states (2 atoms): 50 s on 8 vCPUs (Intel Xeon).", "rev-vdW-DF2 single point of a molecule in our DFT code, with a search for lower electronic states (2 atoms): 22 s on 8 vCPUs (Intel Xeon).", "RPBE single point of a molecule in our DFT code, with a search for lower electronic states (2 atoms): 9 s on 8 vCPUs (Intel Xeon).", "HSE06-D3(BJ) single point of a molecule in our DFT code, with a search for lower electronic states (2 atoms): 19 s on 8 vCPUs (Intel Xeon).", "rev-vdW-DF2 single point in our DFT code, with a search for lower electronic states (113 atoms): 467 s on 16 vCPUs (Intel Xeon).", "RPBE single point in our DFT code, with a search for lower electronic states (113 atoms): 290 s on 16 vCPUs (AMD EPYC).", "HSE06-D3(BJ) single point in our DFT code, with a search for lower electronic states (113 atoms): 770 s on 32 vCPUs (Intel Xeon).", "rev-vdW-DF2 single points on 3 structures in our DFT code, with a search for lower electronic states (113 atoms): 820 s on 16 vCPUs (AMD EPYC).", "RPBE single points on 3 structures in our DFT code, with a search for lower electronic states (113 atoms): 621 s on 16 vCPUs (AMD EPYC).", "HSE06-D3(BJ) single points on 3 structures in our DFT code, with a search for lower electronic states (113 atoms): 2,363 s on 32 vCPUs (Intel Xeon).", "r²SCAN+rVV10 force constants by finite differences in our DFT code, 4 runs (111 to 113 atoms): 1,891 to 2,584 s each on 16 vCPUs (AMD EPYC, Intel Xeon).", "r²SCAN+rVV10 force constants by finite differences in our DFT code (2 atoms): 52 s on 8 vCPUs (Intel Xeon)."]}